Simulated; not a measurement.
{"formula": "C13H19NO", "space_group": "Cc", "property": "orbital make-up of the electronic states", "method": {"name": "r²SCAN+rVV10, with Löwdin's projections of the states", "program": "our DFT code", "known_error": "In our tests on 61 crystals, our DFT code and VASP agreed within 0.05 eV on a centre and 1 point on a share nine times in ten, but another choice of orbitals often changes a share by 10 to 60% of itself, and typically moves a centre by 0.1 eV, or by 0.3 for an early metal's d and 0.7 for a metal's p."}, "notes": ["Our DFT code projects the states on free atoms' orbitals, made orthogonal by Löwdin's method, and our own script averages over energy, so counts and shares are approximate.", "A shell's centre is the mean energy of the middle 80% of its filled states, over all its element's atoms, and its marks are the means around their 10% and 90% points. Its count includes its share of the bonds, so a formally empty shell has one too.", "Energies are from the valence-band top, and states are counted down to −12 eV. A shell may have gaps between its marks, so its centre is a mean and needn't be a level. Weight in a distant band can pull a mark far out, and the centre too.", "The shares of the highest filled and the lowest empty state are means over any states that are degenerate with them. Those within 0.3 eV can differ, since a flatter band nearby can outweigh that state.", "The rest of the states lies in shells that aren't named, such as most elements' outer s, or in no orbital, as between the atoms.", "The remaining notes are on the crystal's structure and ground state.", "In a crystal of molecules, the gap in r²SCAN+rVV10 was typically 35 to 45% narrower than by G₀W₀ in our tests."], "caution": "Some of these results are doubtful; see the notes after them.", "structure": {"cell": {"a": 11.945, "b": 10.912, "c": 8.433, "beta": 94.37}, "sites": [["C", "4a", 0, 0.0484, 0], ["C", "4a", 0.0192, 0.2713, 0.0731], ["C", "4a", 0.0624, 0.1437, 0.1069], ["C", "4a", 0.0872, 0.3645, 0.0449], ["C", "4a", 0.1663, 0.299, 0.6379], ["C", "4a", 0.202, 0.3018, 0.4689], ["C", "4a", 0.2206, 0.1902, 0.7258], ["C", "4a", 0.331, 0.3104, 0.4648], ["C", "4a", 0.3492, 0.1967, 0.7376], ["C", "4a", 0.3551, 0.2864, 0.3001], ["C", "4a", 0.3737, 0.4402, 0.509], ["C", "4a", 0.3934, 0.2096, 0.5698], ["C", "4a", 0.397, 0.0807, 0.817], ["H", "4a", 0.0208, 0.0606, 0.8765], ["H", "4a", 0.0265, 0.0442, 0.5352], ["H", "4a", 0.0487, 0.1212, 0.2303], ["H", "4a", 0.0545, 0.4559, 0.0211], ["H", "4a", 0.0748, 0.2924, 0.635], ["H", "4a", 0.1528, 0.1408, 0.0942], ["H", "4a", 0.1774, 0.3522, 0.047], ["H", "4a", 0.1647, 0.3787, 0.4007], ["H", "4a", 0.1723, 0.2181, 0.4075], ["H", "4a", 0.19, 0.3838, 0.7013], ["H", "4a", 0.1938, 0.1845, 0.8466], ["H", "4a", 0.194, 0.105, 0.6649], ["H", "4a", 0.3297, 0.5064, 0.4296], ["H", "4a", 0.352, 0.4589, 0.63], ["H", "4a", 0.3778, 0.2824, 0.9416], ["H", "4a", 0.368, 0.0746, 0.9367], ["H", "4a", 0.3697, -0.0016, 0.7509], ["H", "4a", 0.3738, 0.1217, 0.5118], ["H", "4a", 0.4884, 0.0832, 0.8264], ["O", "4a", 0.386, 0.3008, 0.83], ["N", "4a", 0.3699, 0.267, 0.1687]], "relaxed_in": "r²SCAN+rVV10", "starting_structure": "a measured one from the Crystallography Open Database"}, "values": {"filled_shells": {"C 2p": {"electrons_per_atom": 3.0, "centre_eV": -4.21, "lower_mark_eV": -8.7, "upper_mark_eV": -1.3}, "H 1s": {"electrons_per_atom": 0.7, "centre_eV": -4.79, "lower_mark_eV": -10.2, "upper_mark_eV": -1.9}, "O 2p": {"electrons_per_atom": 4.8, "centre_eV": -3.12, "lower_mark_eV": -8.1, "upper_mark_eV": -0.3}, "N 2p": {"electrons_per_atom": 3.6, "centre_eV": -3.22, "lower_mark_eV": -4.8, "upper_mark_eV": -2.0}}, "shares_within_0.3_eV_of_the_valence_band_top_percent": {"C 2p": 78, "O 2p": 13, "H 1s": 6, "N 2p": 1, "the rest": 2}, "shares_within_0.3_eV_of_the_conduction_band_bottom_percent": {"C 2p": 66, "H 1s": 10, "N 2p": 8, "the rest": 16}, "shares_of_the_highest_filled_state_percent": {"C 2p": 90, "H 1s": 6, "O 2p": 2, "N 2p": 1, "the rest": 1}, "shares_of_the_lowest_empty_state_percent": {"C 2p": 61, "H 1s": 12, "N 2p": 10, "the rest": 17}}, "ground_state": {"method": "r²SCAN+rVV10", "program": "our DFT code", "energy_above_hull_meV_per_atom": 133, "magnetic_order": "none"}, "notes_on_the_results": {"notes": ["What a shell has below the lowest energy that is counted, as in the 2s bands of N, O and F, is left out, so its count can be short. That limit may run through a band here, so the marks and centres of H 1s may depend on it.", "The remaining notes are on the crystal's structure and ground state.", "Its volume ends 7% smaller than in the measured structure from which it began. The calculation leaves out thermal and zero-point expansion."]}, "run_times": {"this_property": ["Our DFT code, r²SCAN+rVV10 single point with density of states (68 atoms, 3×3×3 k-mesh, 7×7×7 k-mesh for the density of states): 2.2 min on 16 vCPUs (AMD EPYC)."]}}